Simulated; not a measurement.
{"material": "GaN with B on 4.17% of the cation sites, as a (0001) film at +2% biaxial strain", "series": ["GaN with 2 B on cation sites, in a cell of 48 formula units, as a film: the strain changes", "GaN with n B on cation sites, in a cell of 48 formula units, as a film at +2% strain: the number n changes"], "method": "Plane-wave PAW DFT in our DFT code, with static nuclei, in a neutral periodic cell of 48 formula units, Ga46B2N48. Structures were searched with the learned potential PET-MAD, which also proposed the steps, and relaxed on r²SCAN+rVV10's forces at the k-point (¼, ¼, ¼). Values in r²SCAN, PBEsol and LDA are each relaxed again in that functional, on its own lattice, and HSE06's are single points on the r²SCAN+rVV10 structures. Energies, gaps and charges are taken on four k-points that include Γ, after a search for lower electronic states, which also tries spin in the main method, and in the others if the gap is narrow. A gap is between the last filled and the first empty level there, a defect's included. The smooth cutoff is centred at 570 eV, or 510 eV in HSE06. The film is a bulk cell with no surfaces, whose plane is held at this strain from the same composition's stress-free wurtzite phase (positive is tensile). Its height is free. The cations are in one fixed quasi-random arrangement. Coordinations are Hoppe's effective ones, with their weighted bond lengths. The dopants' and vacancies' sites aren't searched again in the reversed state, so it can differ in energy. Uniform reversal is a climbing elastic band on which the columns of atoms along c are held in step. The atoms are otherwise free. A barrier is its top over the starting state. That top wasn't tested for a second unstable direction, so a lower way may lie beside it. The polarisation is half the charge that a reversal moves along c, by Berry phases. Those phases, and the images' and the reversed state's energies, are at (¼, ¼, ¼). The steepest slope is the field along c at which the band's own path would run downhill throughout. Nothing is relaxed in a field, so it only estimates the intrinsic coercive field. Real films switch by nuclei and moving walls, at lower fields. The free path holds no atoms, and its barrier depends on the cell's size. It was searched with PET-MAD, on which its way between the saddles rests. The other methods have only the saddle that is highest in the main one.", "known_errors": ["The checks against measurements give mean differences, for r²SCAN+rVV10 unless another method is named. Our marks were set beforehand. A value's is in brackets, and changes between compositions or stresses have to be within 50% of their size, with 80% going the right way.", "The polarisation, against the remanent one of AlScN, AlBN, AlYN, AlGdN, GaScN and ZnMgO films: 7% off on 15 values (mark 10%); the changes are 37% off; 6 of 6 go the right way. This met our marks.", "The steepest slope of a uniform reversal's energy against its polarisation, in stress-free cells, against alloy films' coercive fields: 4.0 times as large on 9 values (mark 50%). This missed our marks. In clamped AlScN it's 6 times. Films switch by nuclei and moving walls.", "That slope's relative changes, against those of coercive fields: the changes are 39% off; 12 of 14 go the right way. This met our marks.", "Barriers have no measured values. Other dopants weren't checked, nor the effects of vacancies.", "VASP's r²SCAN+rVV10 differs by 1% on 6 barriers (of 228 meV per formula unit on average).", "In undoped crystals, on 24 barriers (of 409 meV per formula unit on average), the differences from the RPA are 3% for r²SCAN+rVV10, 4% for r²SCAN, 8% for PBEsol, 4% for LDA and 2% for HSE06.", "The free path is searched twice, the second time harder, and the lower sound one is kept. ", "Our DFT code warns that the Berry phases' mesh is coarse, but 2×2×4 k-points changed 7 polarisations by 0.2% at most.", "Another quasi-random arrangement of the dopants changed 12 uniform barriers by 4% on average, and 19 meV per formula unit at most."], "starting_state": {"r²SCAN+rVV10": {"a_A": 3.214, "c_A": 5.085, "c_over_a": 1.582, "mean_u": 0.3811, "least_and_most_buckling_of_a_column_A": [0.58, 0.76], "volume_per_cation_site_A3": 22.74, "by_element": {"Ga": {"coordination": 4.0, "bond_A": 1.961, "bader_charge_e": 1.66}, "B": {"coordination": 4.0, "bond_A": 1.673, "bader_charge_e": 2.18}, "N": {"coordination": 3.8, "bond_A": 1.935, "bader_charge_e": -1.68}}, "mean_stress_in_the_plane_GPa": 8.5}, "gap_eV": {"r²SCAN+rVV10": 2.24, "HSE06": 3.13}}, "uniform_reversal": {"by the layered hexagonal structure": {"motion": "Each buckled layer flattens, and buckles the other way.", "barrier_meV_per_formula_unit": {"r²SCAN+rVV10": 456.8, "r²SCAN": 452.8, "PBEsol": 438.8, "LDA": 460.7, "HSE06": 457.8}, "polarisation_uC_per_cm2": {"r²SCAN+rVV10": 129.2, "r²SCAN": 128.7, "PBEsol": 128.8, "LDA": 131.3}, "steepest_slope_as_a_field_there_and_back_MV_per_cm": {"r²SCAN+rVV10": [38.1, 38.1], "r²SCAN": [37.6, 37.8], "PBEsol": [36.6, 36.6], "LDA": [38.7, 38.7]}, "reversed_state's_energy_meV_per_formula_unit": {"r²SCAN+rVV10": 0.0, "r²SCAN": 0.0, "PBEsol": 0.0, "LDA": 0.0}, "r²SCAN+rVV10": {"anions'_mean_travel_against_the_cations_A": 1.209, "effective_charge_of_an_anion_over_that_travel_e": -3.03, "images": {"charge_switched_uC_per_cm2": [0.0, 6.5, 21.1, 42.0, 67.7, 97.0, 129.2, 161.3, 190.6, 216.2, 237.2, 251.8, 258.3], "energy_meV_per_formula_unit": [0.0, 15.3, 76.1, 187.0, 315.6, 417.7, 457.6, 417.9, 315.8, 187.3, 75.9, 15.2, 0.0], "largest_force_left_eV_per_A": 0.03}}, "top": {"r²SCAN+rVV10": {"a_A": 3.214, "c_A": 4.949, "c_over_a": 1.54, "mean_u": 0.5, "least_and_most_buckling_of_a_column_A": [0.0, 0.0], "volume_per_cation_site_A3": 22.13, "by_element": {"Ga": {"coordination": 3.3, "bond_A": 1.89, "bader_charge_e": 1.7}, "B": {"coordination": 3.0, "bond_A": 1.507, "bader_charge_e": 2.27}, "N": {"coordination": 3.0, "bond_A": 1.843, "bader_charge_e": -1.72}}, "mean_stress_in_the_plane_GPa": -5.4}, "gap_eV": {"r²SCAN+rVV10": 2.26, "HSE06": 3.11}}}}, "lowest_free_path_found": {"search": "PET-MAD relaxed 10 paths, towards 1 reversed state. The one that was kept, by its r²SCAN+rVV10 top, began as the route by the layered hexagonal structure, taken by single columns. It has 23 high summits in PET-MAD, of which r²SCAN+rVV10 refined 1.", "barrier_meV_per_formula_unit": {"r²SCAN+rVV10": 105.6, "r²SCAN": 100.1, "PBEsol": 98.9, "LDA": 105.9, "HSE06": 97.9}, "r²SCAN+rVV10": {"barrier_eV_per_cell": 5.07, "barrier_over_the_lowest_uniform_one": 0.23, "columns_at_the_top": {"under a fifth of the way": 15, "on their way": 1, "over four fifths of the way": 8}}, "top": {"r²SCAN+rVV10": {"a_A": 3.214, "c_A": 5.163, "c_over_a": 1.607, "mean_u": 0.4637, "least_and_most_buckling_of_a_column_A": [-0.79, 0.79], "volume_per_cation_site_A3": 23.09, "by_element": {"Ga": {"coordination": 3.9, "bond_A": 1.954, "bader_charge_e": 1.66}, "B": {"coordination": 4.0, "bond_A": 1.659, "bader_charge_e": 2.2}, "N": {"coordination": 3.8, "bond_A": 1.927, "bader_charge_e": -1.69}}, "mean_stress_in_the_plane_GPa": 6.6}, "gap_eV": {"r²SCAN+rVV10": 2.12, "HSE06": 3.0}}}, "changes": {"from": "GaN with B on 4.17% of the cation sites, as a (0001) film at 0% biaxial strain", "the barrier to uniform reversal by the layered hexagonal structure, in meV per formula unit": {"r²SCAN+rVV10": -82.1, "r²SCAN": -73.3, "PBEsol": -78.3, "LDA": -85.3, "HSE06": -75.0, "methods_agree_on_the_sign": "yes"}, "the barrier on the lowest free path found, in meV per formula unit": {"r²SCAN+rVV10": -10.2, "r²SCAN": -9.4, "PBEsol": -9.5, "LDA": -10.4, "HSE06": -9.2, "methods_agree_on_the_sign": "yes"}, "the polarisation that reverses by the layered hexagonal structure, in μC/cm²": {"r²SCAN+rVV10": -7.3, "r²SCAN": -7.2, "PBEsol": -7.3, "LDA": -7.7, "methods_agree_on_the_sign": "yes"}}, "r²SCAN+rVV10_structure_at_the_top_by_the_layered_hexagonal_structure": {"cell_A": [[9.641, 0.0, 0.0], [0.0, 11.133, 0.0], [0.0, 0.0, 9.898]], "fractional_positions": {"Ga": "0.9965 0.9996 0.9749; 0.1643 0.2506 0.9740; 0.9962 0.1652 0.2317; 0.1675 0.4119 0.2278; 0.0100 0.9984 0.4648; 0.1748 0.2380 0.4663; 0.0001 0.1666 0.7088; 0.1671 0.4161 0.7120; 0.9999 0.5000 0.9817; 0.1655 0.7483 0.9865; 0.9900 0.6683 0.2258; 0.1699 0.9200 0.2101; 0.0038 0.5015 0.4589; 0.1737 0.7609 0.4530; 0.0035 0.6670 0.7157; 0.1685 0.9169 0.7296; 0.3344 0.9989 0.9724; 0.5028 0.2524 0.9757; 0.3380 0.1616 0.2083; 0.5077 0.4257 0.2263; 0.4923 0.2410 0.4643; 0.3326 0.1647 0.7328; 0.4971 0.4142 0.7148; 0.3330 0.4994 0.9826; 0.5026 0.7460 0.9567; 0.3460 0.6677 0.2242; 0.5058 0.9062 0.2057; 0.3336 0.5000 0.4590; 0.4942 0.7604 0.4849; 0.3296 0.6660 0.7171; 0.4974 0.9206 0.7339; 0.6704 0.0007 0.9735; 0.8329 0.2505 0.9786; 0.6664 0.1666 0.2316; 0.8252 0.4286 0.2243; 0.6541 0.9989 0.4663; 0.8325 0.2547 0.4627; 0.6670 0.1672 0.7079; 0.8357 0.4160 0.7165; 0.6674 0.5019 0.9578; 0.8315 0.7497 0.9609; 0.8263 0.9057 0.2375; 0.6620 0.5050 0.4822; 0.8301 0.7466 0.4804; 0.6656 0.6677 0.7182; 0.8345 0.9183 0.7041", "B": "0.3339 0.9988 0.4685; 0.6661 0.6678 0.2220", "N": "0.9967 0.9940 0.2351; 0.1693 0.2439 0.2299; 0.9978 0.1675 0.4640; 0.1699 0.4103 0.4698; 0.0024 0.9998 0.7046; 0.1680 0.2486 0.7104; 0.9995 0.1655 0.9765; 0.1655 0.4165 0.9700; 0.0022 0.4991 0.2266; 0.1682 0.7515 0.2262; 0.0033 0.6726 0.4555; 0.1976 0.9324 0.4680; 0.0005 0.5012 0.7141; 0.1669 0.7511 0.7134; 0.9976 0.6669 0.9860; 0.1611 0.9147 0.9717; 0.3405 0.9944 0.1845; 0.5011 0.2540 0.2288; 0.3346 0.1340 0.4663; 0.4989 0.4126 0.4618; 0.3319 0.0007 0.7567; 0.4974 0.2482 0.7112; 0.3341 0.1715 0.9749; 0.5026 0.4184 0.9793; 0.3327 0.4990 0.2194; 0.5313 0.7362 0.2221; 0.3354 0.6674 0.4562; 0.4687 0.9304 0.4685; 0.3336 0.5006 0.7222; 0.4930 0.7537 0.7195; 0.3346 0.6678 0.9851; 0.5070 0.9129 0.9711; 0.6646 0.9992 0.2344; 0.8301 0.2563 0.2208; 0.6673 0.1677 0.4711; 0.8307 0.4227 0.4607; 0.6654 0.9989 0.7055; 0.8345 0.2501 0.7205; 0.6664 0.1660 0.9684; 0.8320 0.4180 0.9802; 0.6654 0.5326 0.2243; 0.8024 0.7342 0.2226; 0.6595 0.6723 0.5061; 0.8318 0.9151 0.4644; 0.6659 0.4951 0.7157; 0.8389 0.7519 0.7188; 0.6681 0.6659 0.9338; 0.8331 0.9155 0.9772"}}, "run_times": ["one route's r²SCAN+rVV10 relaxations and elastic bands in our DFT code, with starts and steps from PET-MAD (96 atoms): 494 s on 8 vCPUs (AMD EPYC).", "a search for paths with PET-MAD, and its r²SCAN+rVV10 saddles in our DFT code, 2 runs (96 atoms): 3,426 to 9,094 s each on 8 vCPUs (AMD EPYC, Intel Xeon).", "r²SCAN+rVV10 single points in our DFT code, with a search for lower electronic states and Bader charges (96 atoms): 589 s on 8 vCPUs (Intel Xeon).", "the phases, bands and saddle relaxed again in r²SCAN, in our DFT code, with steps from PET-MAD (96 atoms): 530 s on 8 vCPUs (AMD EPYC).", "r²SCAN single points in our DFT code, with a search for lower electronic states (96 atoms): 252 s on 8 vCPUs (Intel Xeon).", "the phases, bands and saddle relaxed again in PBEsol, in our DFT code, with steps from PET-MAD (96 atoms): 342 s on 8 vCPUs (AMD EPYC).", "PBEsol single points in our DFT code, with a search for lower electronic states (96 atoms): 108 s on 8 vCPUs (Intel Xeon).", "the phases, bands and saddle relaxed again in LDA, in our DFT code, with steps from PET-MAD (96 atoms): 349 s on 8 vCPUs (AMD EPYC).", "LDA single points in our DFT code, with a search for lower electronic states (96 atoms): 58 s on 8 vCPUs (AMD EPYC).", "HSE06 single points in our DFT code, with a search for lower electronic states (96 atoms): 28 s on one H100.", "r²SCAN+rVV10 single points in our DFT code, with a search for lower electronic states and Berry phases (96 atoms): 368 s on 8 vCPUs (Intel Xeon).", "r²SCAN single points in our DFT code, with a search for lower electronic states and Berry phases (96 atoms): 159 s on 8 vCPUs (AMD EPYC).", "PBEsol single points in our DFT code, with a search for lower electronic states and Berry phases (96 atoms): 218 s on 8 vCPUs (AMD EPYC).", "LDA single points in our DFT code, with a search for lower electronic states and Berry phases (96 atoms): 107 s on 8 vCPUs (AMD EPYC)."]}